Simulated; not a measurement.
{"formula": "CaMgGe", "space_group": "Pnma", "property": "Seebeck coefficient against doping and temperature", "of": {"carriers": "electrons"}, "method": {"name": "Boltzmann equation at a constant relaxation time, on r²SCAN's bands with spin–orbit coupling", "program": "The DFT code and BoltzTraP2 26.3.1", "known_error": "In our tests on 18 doped crystals with gaps under 1 eV in r²SCAN, it missed 76 measured coefficients by 24 μV/K in the median, and nine in ten by under 100. Our checks add no k-points between the lines that a note describes, so a value can occasionally be off by several times what they show, above all where many bands cross near an edge, as in a supercell."}, "notes": ["Each mass is that of one parabolic band with as many electrons and the same conductivity or Seebeck coefficient. Those are of the electrons alone, and count the undoped crystal's own among them.", "The values without an axis are for grains of all orientations side by side.", "While one sign of carrier conducts, the coefficient depends on how the relaxation time changes with energy, and not on its length. The second set of values has scattering in proportion to the density of states, which in doped crystals missed measurements by more, nearly always falling short, and sometimes had the wrong sign.", "Doping only moves the Fermi level in the static crystal's bands, which is crude at 10²¹ per cm³. Phonon drag and polarons are left out, and whether the crystal can be so doped or so heated isn't calculated."], "caution": "Some of these results are doubtful; see the notes after them.", "values": {"net_doping_per_cm3": [1e+18, 1e+19, 1e+20, 1e+21], "seebeck_coefficient_microvolt_per_K": {"300 K": [-286, -325, -154, -55], "600 K": [-30, -166, -242, -104], "900 K": [-29, -64, -232, -140]}, "seebeck_coefficient_with_scattering_by_density_of_states_microvolt_per_K": {"300 K": [null, -248, -100, -25], "600 K": [138, 96, -138, -53], "900 K": [94, 87, -35, -81]}, "seebeck_coefficient_by_axis_microvolt_per_K": {"a": {"300 K": [null, null, null, -75], "600 K": [null, null, null, -123], "900 K": [null, null, -166, -153]}, "b": {"300 K": [null, null, null, -58], "600 K": [null, null, null, -105], "900 K": [null, -123, -261, -140]}, "c": {"300 K": [null, null, null, -42], "600 K": [null, -233, -222, -93], "900 K": [-81, -114, -234, -132]}}, "conductivity_over_relaxation_time_1e18_per_ohm_m_s": {"300 K": [0.079, 0.51, 4.9, 42], "600 K": [0.95, 1.0, 4.7, 40], "900 K": [3.1, 3.1, 5.2, 39]}, "conductivity_over_relaxation_time_by_axis_1e18_per_ohm_m_s": {"a": {"300 K": [null, null, null, 23], "600 K": [1.0, 0.83, null, 23], "900 K": [2.9, 2.8, 3.0, 22]}, "b": {"300 K": [null, null, null, 58], "600 K": [0.84, null, null, 55], "900 K": [3.3, 3.4, 6.5, 53]}, "c": {"300 K": [null, null, null, 43], "600 K": [0.97, 1.2, 6.2, 43], "900 K": [3.2, 3.3, 6.1, 41]}}, "undoped_seebeck_coefficient_microvolt_per_K": {"300 K": null, "600 K": -13, "900 K": -26}, "undoped_seebeck_coefficient_with_scattering_by_density_of_states_microvolt_per_K": {"300 K": 278, "600 K": 141, "900 K": 95}, "undoped_seebeck_coefficient_by_axis_microvolt_per_K": {"a": {"300 K": null, "600 K": null, "900 K": null}, "b": {"300 K": null, "600 K": null, "900 K": null}, "c": {"300 K": null, "600 K": null, "900 K": -77}}, "undoped_conductivity_over_relaxation_time_1e18_per_ohm_m_s": {"300 K": 0.068, "600 K": 0.95, "900 K": 3.1}, "undoped_conductivity_over_relaxation_time_by_axis_1e18_per_ohm_m_s": {"a": {"300 K": 0.094, "600 K": 1.1, "900 K": 3.0}, "b": {"300 K": null, "600 K": 0.83, "900 K": 3.3}, "c": {"300 K": null, "600 K": 0.96, "900 K": 3.2}}, "undoped_carriers_of_each_sign_per_cm3": {"300 K": 4.8e+17, "600 K": 8.5e+18, "900 K": 3.3e+19}, "fermi_level_above_the_conduction_band_bottom_eV": {"300 K": [-0.09, -0.03, 0.05, 0.22], "600 K": [-0.13, -0.1, 0.01, 0.21], "900 K": [-0.15, -0.14, -0.05, 0.18]}, "conductivity_mass_in_electron_masses": {"300 K": [0.55, 0.55, 0.57, 0.68], "600 K": [0.6, 0.6, 0.61, 0.7], "900 K": [0.65, 0.65, 0.66, 0.73]}, "seebeck_mass_in_electron_masses": {"300 K": [1.3, 1.3, 1.4, 1.9], "600 K": [1.5, 1.5, 1.6, 1.9], "900 K": [1.7, 1.7, 1.7, 1.9]}, "highest_power_factor_over_relaxation_time_1e10_W_per_m_K2_s": {"300 K": null, "600 K": 44, "900 K": 76}, "doping_at_that_power_factor_per_cm3": {"300 K": null, "600 K": 8e+20, "900 K": 1e+21}, "seebeck_coefficient_at_that_power_factor_microvolt_per_K": {"300 K": null, "600 K": -113, "900 K": -140}, "with_a_coefficient_of_at_least_100_microvolt_per_K": {"highest_power_factor_over_relaxation_time_1e10_W_per_m_K2_s": {"300 K": 13}, "doping_at_that_power_factor_per_cm3": {"300 K": 3e+20}, "seebeck_coefficient_at_that_power_factor_microvolt_per_K": {"300 K": -101}}, "gap_of_these_bands_eV": 0.17}, "structure": {"cell": {"a": 7.5, "b": 4.439, "c": 8.33}, "sites": [["Ca", "4c", 0.0197, 0.25, 0.1805], ["Mg", "4c", 0.1428, 0.25, 0.5634], ["Ge", "4c", 0.2691, 0.25, 0.8856]], "relaxed_in": "r²SCAN", "starting_structure": "a calculated one from the Materials Project"}, "ground_state": {"method": "r²SCAN", "program": "dft", "energy_above_hull_meV_per_atom": 0, "magnetic_order": "none"}, "notes_on_the_results": {"notes": ["The undoped crystal's own electrons and holes change the coefficient by 10 μV/K or more up to 10¹⁸ per cm³ at 300 K, up to 10¹⁹ at 600 K and up to 10²⁰ at 900 K, and the second set's often at heavier doping and lower temperature too. Those values hang on the gap, and on giving electrons and holes the same relaxation time. r²SCAN usually makes a gap too narrow. HSE06 gives these bands a gap of 0.27 eV.", "The bands have a gap of 0.17 eV, against a gap of 0.20 eV without spin–orbit coupling.", "Within 0.3 eV of their bottom, the conduction bands have minima at the zone-boundary point k = (0, 0.5, 0.5) (one valley, shared by 2 bands), at Γ (one valley, 0.08 eV higher), at a point near k = (0, 0.39, 0) (2 valleys, 0.16 eV higher) and at Γ (one valley, 0.27 eV higher). Here k is in the reciprocal axes of the conventional cell. Valleys with a barrier of under 15 meV between them count as one. Where two bands cross, the interpolation can make the crossing look like a valley.", "The sums count the calculated bands' states within 1.2 eV of the band edges, with BoltzTraP2's limit on the Fermi function's argument (fd._FD_XMAX) set to 60. For the second set, our script finds the mean squared velocity at each energy in bins of 0.005 meV, on up to eight randomly shifted k-meshes.", "BoltzTraP2 interpolated the bands from 1,214 k-points that symmetry leaves distinct, and misses further points near the edges by about 2 meV. The crystal's lattice planes lie up to 8.3 Å apart, so each k-point near a band edge was put on a line of 12 across the zone, at right angles to those planes. As a check, the sums were repeated with lines of half as many, and with a Fourier series that is smoother from one line to the next, and on a coarser mesh of the interpolated bands, each time with other random shifts. That changes the given tables of Seebeck coefficients and conductivities by 5% or less, with a coefficient's size taken as at least 86 μV/K and at most 500. Any that it changes by over 5%, or doesn't give, is null, as is an axis's coefficient wherever its conductivity is. So is any mass or power factor that rests on one, or itself changes by over 10%, or whose best doping isn't settled.", "The undoped values hang on the gap, and the coefficient above all on the assumption that electrons and holes have the same relaxation time. At 600 and 900 K the two sets disagree even in its sign, so the bands alone don't settle it.", "The highest power factor is sought among the dopings of 10¹⁷ to 10²¹ per cm³ that give the coefficient the carriers' own sign, and leave the Fermi level within 0.5 eV of the gap. At 900 K it is still rising at one of those limits.", "The remaining notes are on the crystal's structure and ground state.", "Learned potentials relaxed some other structures of this formula and put them higher, and DFT didn't calculate them, so one may still be lower.", "In r²SCAN, a gap as narrow as this crystal's is often half the real one, or less."]}, "run_times": {"this_property": ["r²SCAN+SOC single point with band energies, 8 runs (12 atoms, 72 k-points): from 23 s (bands at 36 k-points) to 3.3 min (bands at 193 k-points) on 16 vCPUs, summing to 12 min.", "BoltzTraP2, band interpolation and Boltzmann transport, 4 runs (12 atoms, 12 bands): from 22 s (1,214 irreducible k-points) to 36 s (934 irreducible k-points) on 4 vCPUs (AMD EPYC), summing to 2.1 min.", "BoltzTraP2, band interpolation and search for valleys (12 atoms, 12 bands, 447 irreducible k-points): 9 s on 4 vCPUs (AMD EPYC).", "Together these used 3.3 vCPU-hours."]}}